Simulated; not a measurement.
{"formula": "Mo3SeCl7", "space_group": "P3m1", "property": "electric field gradients and quadrupole couplings", "method": {"name": "r²SCAN+U+rVV10 (U = 2.7 eV on Mo)", "program": "dft", "known_error": "In our tests on 74 crystals, none a known magnet or with a U, 83 quadrupole couplings lay typically 10% from the measured ones, but small ones can be far off, and in four salts with nearly degenerate d orbitals Fe's Mössbauer splittings were mostly 1.6 to 3 times too large."}, "notes": ["The gradients are for atoms at rest. Vzz is the tensor's principal value of largest size. A coupling is the size of eQVzz/h, for the isotope's tabulated quadrupole moment Q (Stone, IAEA, INDC(NDS)-0833, 2021). A site's number counts its element's sites in the structure's order.", "The remaining notes are on the crystal's structure and ground state.", "r²SCAN+U+rVV10 can choose the wrong magnetic order, or give one to a crystal that really has none."], "caution": "The crystal's structure or ground state is in some doubt; see the notes after the results.", "values": {"sites": {"Mo": {"Vzz_1e21_V_per_m2": 1.37, "asymmetry": 0.45, "isotope": "95Mo", "quadrupole_coupling_size_MHz": 0.727, "highest_NQR_line_MHz": 0.21}, "Se": {"Vzz_1e21_V_per_m2": -7.33, "asymmetry": 0.0}, "Cl1": {"Vzz_1e21_V_per_m2": -1.32, "asymmetry": 0.45, "Vzz_axis": "at 69° to its shortest bond (to Mo)", "isotope": "35Cl", "quadrupole_coupling_size_MHz": 2.61, "highest_NQR_line_MHz": 1.35}, "Cl2": {"Vzz_1e21_V_per_m2": -13.2, "asymmetry": 0.42, "Vzz_axis": "at 90° to its shortest bond (to Mo)", "isotope": "35Cl", "quadrupole_coupling_size_MHz": 26.0, "highest_NQR_line_MHz": 13.4}, "Cl3": {"Vzz_1e21_V_per_m2": -13.0, "asymmetry": 0.31, "Vzz_axis": "at 90° to its shortest bond (to Mo)", "isotope": "35Cl", "quadrupole_coupling_size_MHz": 25.6, "highest_NQR_line_MHz": 13.0}}}, "structure": {"cell": {"a": 7.308, "c": 5.859}, "sites": [["Mo", "3d", 0.1668, 0.8332, 0], ["Se", "1a", 0, 0, 0.2512], ["Cl", "1b", "1/3", "2/3", 0.7395], ["Cl", "3d", 0.4938, 0.5062, 0.2329], ["Cl", "3d", 0.8385, 0.1615, 0.7668]], "relaxed_in": "r²SCAN+U+rVV10 (U = 2.7 eV on Mo)", "starting_structure": "a calculated one, made by putting other elements into a structure from the Materials Project or the Crystallography Open Database and relaxing it with the learned potential PET-OMat"}, "ground_state": {"method": "r²SCAN+U+rVV10", "program": "dft", "energy_above_hull_meV_per_atom": 15, "magnetic_order": "antiferromagnetic"}, "notes_on_the_results": {"notes": ["By Löwdin's projections, Cl1's p orbital along the axis of Vzz holds 1.82 electrons, and the two across it 1.79 each on average; Cl2's p orbital along the axis of Vzz holds 1.94 electrons, and the two across it 1.74 each on average; Cl3's p orbital along the axis of Vzz holds 1.94 electrons, and the two across it 1.74 each on average. These counts move charge from anions to cations, so they compare only between sites with like neighbours, and to about 0.03 electron. In our tests such counts followed large changes of a gradient, but not always those of about 10%.", "The gradients are those of the magnetic state, whose order, uneven filling of the orbitals or slight distortion can give a site a gradient or an asymmetry that the structure's symmetry forbids. Where it makes a site's atoms differ, the largest is given. Vzz runs from +0.74 to +1.37 at Mo. An NQR line leaves out the hyperfine field of that order, which would split it.", "The remaining notes are on the crystal's structure and ground state.", "The crystal's relaxation moved far from the starting structure.", "In its magnetic order, a distortion strains the crystal by up to 0.7% and shifts atoms by up to 0.03 Å, which is averaged out in the structure that is given.", "A U works against bonds between atoms of Mo or W, and favours moments in their place. In this crystal, atoms of Mo or W have moments, and their polyhedra share edges or faces. Not all such neighbours really bond. But if these do, their moments, their couplings and the gap may be false, and a form with shorter bonds may be more stable.", "The gap in r²SCAN+U+rVV10 may be too narrow, but a U on Mo or W can also open a gap in a crystal that is really a metal."]}, "run_times": {"this_property": ["r²SCAN+U+rVV10 single point with electric field gradients (22 atoms, 90 k-points, spin-polarised): 45 s on 16 vCPUs (Intel Xeon).", "r²SCAN+U+rVV10 single point (22 atoms, 90 k-points, spin-polarised): 67 s on 16 vCPUs (Intel Xeon).", "Together these used 30 vCPU-minutes."]}}